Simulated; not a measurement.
{"series": "Ions by the loss of CO from FeHₙ(CO)3, in the gas", "what_changes": "the number of H ligands, n", "about": "These values are gathered from the members' own records, and the series may have further members that aren't given here. A pair of members is compared in the methods that have both. The methods disagree on it if two put it in opposite orders, each by more than any stated margin, and it's otherwise too close to tell if one is within that margin. Signs are counted likewise. A percentage is null where the mean size is within the margin. Agreement between methods doesn't show that they're right.", "quantities": [{"quantity": "the threshold at 0 K of dissociative ionisation, in eV", "methods_and_checks": ["A threshold is the least energy that an electron has to bring for the parts at rest, with no barrier or resonance calculated, and a negative one means that the step gives out energy. Single points in PySCF, in a triple-zeta basis with diffuse functions (quadruple zeta for CCSD(T)), on ωB97X-D3(BJ) structures, with a shared spin–orbit shift and, unless the value is vertical, zero-point energy. A member may never have been made. Each ion has the lowest form that any start reached. Other isomers weren't searched for, and may lie lower. The check that follows covers only the members that are marked as within it. On 16 measured thresholds of dissociative ionisation (of halomethanes, three hydrides and three carbonyls), ωB97M-V is off by a mean of 0.25 eV (2.1%), which passes the limit of 3% that was set beforehand, as do its trends."], "members": [{"member": "e⁻ + Fe(CO)3 → Fe(CO)2⁺ + CO + 2 e⁻", "note": "ωB97M-V is 0.60 eV from CCSD(T) for this value, so the main value is unsure. CCSD(T) is unsure, since its triples move it by 1.05 eV for this value. Its own record has more doubts.", "ωB97M-V": 7.41, "PBE0-D3(BJ)": 7.91, "r²SCAN-D4": 8.82, "B2GP-PLYP-D3(BJ)": 8.17, "CCSD(T)": 8.01}, {"member": "e⁻ + FeH(CO)3 → FeH(CO)2⁺ + CO + 2 e⁻", "note": "ωB97M-V is 0.50 eV from CCSD(T) for this value, so the main value is unsure. CCSD(T) is unsure, since its triples move it by 0.91 eV for this value. Its own record has more doubts.", "ωB97M-V": 8.63, "PBE0-D3(BJ)": 9.08, "r²SCAN-D4": 9.79, "B2GP-PLYP-D3(BJ)": 9.66, "CCSD(T)": 9.12}], "agreement": {"margin": 0.05, "all methods": {"on_each_member's_sign": {"agree": 2, "disagree": 0}, "on_each_pair's_order": {"agree": 1, "disagree": 0}}, "PBE0-D3(BJ) against ωB97M-V": {"on_each_member's_sign": {"agree": 2, "disagree": 0}, "on_each_pair's_order": {"agree": 1, "disagree": 0}, "mean_difference": 0.475, "mean_absolute_difference_as_percent_of_the_mean_size": 5.9, "mean_absolute_difference_in_changes_between_members_as_percent_of_their_mean_size": 4.1}, "r²SCAN-D4 against ωB97M-V": {"on_each_member's_sign": {"agree": 2, "disagree": 0}, "on_each_pair's_order": {"agree": 1, "disagree": 0}, "mean_difference": 1.28, "mean_absolute_difference_as_percent_of_the_mean_size": 16.0, "mean_absolute_difference_in_changes_between_members_as_percent_of_their_mean_size": 20.5}, "B2GP-PLYP-D3(BJ) against ωB97M-V": {"on_each_member's_sign": {"agree": 2, "disagree": 0}, "on_each_pair's_order": {"agree": 1, "disagree": 0}, "mean_difference": 0.895, "mean_absolute_difference_as_percent_of_the_mean_size": 11.2, "mean_absolute_difference_in_changes_between_members_as_percent_of_their_mean_size": 22.1}, "CCSD(T) against ωB97M-V": {"on_each_member's_sign": {"agree": 2, "disagree": 0}, "on_each_pair's_order": {"agree": 1, "disagree": 0}, "mean_difference": 0.545, "mean_absolute_difference_as_percent_of_the_mean_size": 6.8, "mean_absolute_difference_in_changes_between_members_as_percent_of_their_mean_size": 9.0}}}, {"quantity": "the threshold at 0 K of dissociative attachment, with the electron on what remains, in eV", "methods_and_checks": ["A threshold is the least energy that an electron has to bring for the parts at rest, with no barrier or resonance calculated, and a negative one means that the step gives out energy. Single points in PySCF, in a triple-zeta basis with diffuse functions (quadruple zeta for CCSD(T)), on ωB97X-D3(BJ) structures, with a shared spin–orbit shift and, unless the value is vertical, zero-point energy. A member may never have been made. Each ion has the lowest form that any start reached. Other isomers weren't searched for, and may lie lower. Thresholds of attachment aren't checked against measurements."], "members": [{"member": "e⁻ + Fe(CO)3 → Fe(CO)2⁻ + CO", "note": "The methods disagree on the spin of Fe(CO)2⁻: the quartet is lower in r²SCAN-D4, by up to 0.31 eV. The relaxed Fe(CO)2⁻ is taken as the doublet in every method. In the reference determinant of CCSD(T), Fe(CO)3 is a mixture of spins (⟨S²⟩ is 2.20, against 2.00 for a pure triplet), which makes CCSD(T) and B2GP-PLYP-D3(BJ) less sure. Its own record has more doubts.", "ωB97M-V": 0.26, "PBE0-D3(BJ)": 0.47, "r²SCAN-D4": 0.96, "B2GP-PLYP-D3(BJ)": 1.19, "CCSD(T)": 0.52}, {"member": "e⁻ + FeH(CO)3 → FeH(CO)2⁻ + CO", "note": "The double hybrid lies 0.83 eV outside the other functionals' range for this value. Either side may be wrong, as where one determinant describes a species badly. In ωB97M-V, FeH(CO)2⁻ is a mixture of spins (⟨S²⟩ is 2.54, against 2.00 for a pure triplet), and no energy is corrected for that.", "ωB97M-V": -0.18, "PBE0-D3(BJ)": -0.08, "r²SCAN-D4": 0.05, "B2GP-PLYP-D3(BJ)": 0.89, "CCSD(T)": -0.01}], "agreement": {"margin": 0.05, "all methods": {"on_each_member's_sign": {"agree": 1, "disagree": 1}, "on_each_pair's_order": {"agree": 1, "disagree": 0}}, "PBE0-D3(BJ) against ωB97M-V": {"on_each_member's_sign": {"agree": 2, "disagree": 0}, "on_each_pair's_order": {"agree": 1, "disagree": 0}, "mean_difference": 0.155, "mean_absolute_difference_as_percent_of_the_mean_size": 70.5, "mean_absolute_difference_in_changes_between_members_as_percent_of_their_mean_size": 25.0}, "r²SCAN-D4 against ωB97M-V": {"on_each_member's_sign": {"agree": 1, "disagree": 0, "too_close_to_tell": 1}, "on_each_pair's_order": {"agree": 1, "disagree": 0}, "mean_difference": 0.465, "mean_absolute_difference_as_percent_of_the_mean_size": 211.4, "mean_absolute_difference_in_changes_between_members_as_percent_of_their_mean_size": 106.8}, "B2GP-PLYP-D3(BJ) against ωB97M-V": {"on_each_member's_sign": {"agree": 1, "disagree": 1}, "on_each_pair's_order": {"agree": 1, "disagree": 0}, "mean_difference": 1.0, "mean_absolute_difference_as_percent_of_the_mean_size": 454.5, "mean_absolute_difference_in_changes_between_members_as_percent_of_their_mean_size": 31.8}, "CCSD(T) against ωB97M-V": {"on_each_member's_sign": {"agree": 1, "disagree": 0, "too_close_to_tell": 1}, "on_each_pair's_order": {"agree": 1, "disagree": 0}, "mean_difference": 0.215, "mean_absolute_difference_as_percent_of_the_mean_size": 97.7, "mean_absolute_difference_in_changes_between_members_as_percent_of_their_mean_size": 20.5}}}]}